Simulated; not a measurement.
{"formula": "TmNiAl4", "space_group": "Cmcm", "property": "orbital make-up of the electronic states", "method": {"name": "r²SCAN, with Löwdin's projections of the states", "program": "our DFT code", "known_error": "In our tests on 61 crystals, our DFT code and VASP agreed within 0.05 eV on a centre and 1 point on a share nine times in ten, but another choice of orbitals often changes a share by 10 to 60% of itself, and typically moves a centre by 0.1 eV, or by 0.3 for an early metal's d and 0.7 for a metal's p."}, "notes": ["Our DFT code projects the states on free atoms' orbitals, made orthogonal by Löwdin's method, and our own script averages over energy, so counts and shares are approximate.", "A shell's centre is the mean energy of the middle 80% of its filled states, over all its element's atoms, and its marks are the means around their 10% and 90% points. Its count includes its share of the bonds, so a formally empty shell has one too.", "Energies are from the Fermi level, and states are counted down to −12 eV, or −17 for Tm 5d and Al 3p. A shell may have gaps between its marks, so its centre is a mean and needn't be a level. Weight in a distant band can pull a mark far out, and the centre too.", "Densities of states are of both spins, and are converged to about 5%, except beside narrow peaks and in dips. Those at the Fermi level are averaged over about 0.1 eV, so beside a steep edge they take in its tail.", "The rest of the states lies in shells that aren't named, such as most elements' outer s, or in no orbital, as between the atoms. Most metals' empty p shells aren't projected on, so their neighbours' counts and shares take in part of that weight.", "The d shell of Tm is wide enough to take in part of the neighbours' states, so its weight in the filled states and at the Fermi level can be too high.", "The remaining notes are on the crystal's structure and ground state.", "Tm is calculated as trivalent, with its 4f electrons held in the core, so their moment and levels are left out. Its PAW file is pslibrary's, regenerated with an added f projector that was set by agreement with VASP."], "values": {"filled_shells": {"Tm 5d": {"electrons_per_atom": 2.4, "centre_eV": -2.66, "lower_mark_eV": -6.2, "upper_mark_eV": -0.5}, "Ni 3d": {"electrons_per_atom": 8.9, "centre_eV": -2.65, "lower_mark_eV": -3.8, "upper_mark_eV": -1.5}, "Al 3p": {"electrons_per_atom": 2.2, "centre_eV": -3.64, "lower_mark_eV": -7.7, "upper_mark_eV": -0.9}}, "states_at_the_fermi_level_per_eV_per_atom": 0.31, "mean_states_per_eV_per_atom_in_ranges_from_the_fermi_level": {"−1.5 to 0 eV": 0.4, "−0.3 to 0 eV": 0.32, "0 to 0.3 eV": 0.25, "0 to 1.5 eV": 0.35}, "shares_at_the_fermi_level_percent": {"Al 3p": 44, "Tm 5d": 27, "Ni 3d": 14, "the rest": 15}, "states_at_the_fermi_level_per_eV_per_atom_of_its_element": {"Tm 5d": 0.49, "Ni 3d": 0.25, "Al 3p": 0.2}}, "structure": {"cell": {"a": 4.009, "b": 15.171, "c": 6.586}, "sites": [["Tm", "4c", 0, 0.3802, 0.25], ["Ni", "4c", 0, 0.7276, 0.25], ["Al", "4a", 0, 0, 0], ["Al", "4c", 0, 0.5758, 0.25], ["Al", "8f", 0, 0.1882, 0.0534]], "relaxed_in": "r²SCAN", "starting_structure": "a calculated one from the Materials Project"}, "ground_state": {"method": "r²SCAN", "program": "our DFT code", "energy_above_hull_meV_per_atom": 1, "magnetic_order_without_4f_moments": "none"}, "notes_on_the_results": {"notes": ["Within 1.5 eV of the Fermi level the density of states, per eV and atom and averaged over about 0.1 eV, is highest (0.75) at the lower end of that range. Within 1.5 eV of the Fermi level it is lowest (0.22) at +0.30 eV."]}, "run_times": {"this_property": ["Our DFT code, r²SCAN single point with density of states (12 atoms, 486 k-points, 2,890-point k-mesh for the density of states): 30 s on 16 vCPUs (AMD EPYC)."]}}